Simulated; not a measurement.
{"formula": "Ba8RhN2", "space_group": "C2/m", "property": "relaxed structure and formation energy", "method": {"name": "r²SCAN+rVV10", "program": "dft", "known_error": "On crystals of molecules or chains in our tests, it missed measured formation enthalpies by 0.07 eV per atom and volumes by 3% on average. Its competing phases and elements may have used any of our builds. Put on one zero, their energies agreed within 0.13 meV per atom in nine of ten, but about one magnetic run in fifty ended in another state."}, "notes": ["The hull is built from a list of measured and predicted phases of these elements, in the same method. Most of those were relaxed by a learned potential and then loosely by DFT, which in a few left the potential's cell as it was.", "In our tests the cohesive energies of 22 transition metals missed by 0.4 eV per atom on average, and a compound carries its elements' errors in proportion.", "The states at the Fermi level are averaged over about 0.1 eV.", "A label such as Ba1 counts that element's sites, in the structure's order.", "The formation energy is relative to bcc Ba, fcc Rh and N₂ molecules.", "Our list of phases has no other structure of this formula, so none was compared.", "r²SCAN+rVV10 can give a metal moments that are too large, or that the real one lacks, and can choose the wrong order."], "caution": "Some of these results are doubtful; see the notes after them.", "structure": {"cell": {"a": 14.226, "b": 10.661, "c": 7.115, "beta": 90.07}, "sites": [["Ba", "4i", 0.1795, 0, 0.2746], ["Ba", "4i", 0.3617, 0, 0.7207], ["Ba", "8j", 0.1083, 0.1804, 0.7638], ["Rh", "2a", 0, 0, 0], ["N", "4i", 0.1988, 0, 0.6231]], "relaxed_in": "r²SCAN+rVV10", "before_relaxation": {"source": "a calculated one from the Alexandria database", "space_group": "C2/m", "cell": {"a": 15.169, "b": 10.173, "c": 7.406, "beta": 90.89}, "sites": [["Ba", "4i", 0.1661, 0, 0.2836], ["Ba", "4i", 0.3435, 0, 0.7264], ["Ba", "8j", 0.1043, 0.1909, 0.7657], ["Rh", "2a", 0, 0, 0], ["N", "4i", 0.1894, 0, 0.6265]]}}, "values": {"formation_energy_eV_per_atom": -0.352, "energy_above_hull_meV_per_atom": 75, "cohesive_energy_eV_per_atom": 3.37, "band_gap_eV": 0.0, "states_at_fermi_level_per_eV_per_atom": 0.46, "unenhanced_sommerfeld_coefficient_mJ_per_K2_per_mol_of_atoms": 1.08, "density_g_per_cm3": 3.78, "volume_Å3_per_atom": 49.05, "magnetic_order": "ferromagnetic", "kind_of_order_is_decided_in_this_method": true, "net_moment_μB_per_formula_unit": 0.6, "dimensions_of_bonding": 1, "is_polar": false, "nearest_neighbours_Å": {"Ba–N": 2.42, "Ba–Rh": 2.98}, "neighbours": {"Ba1": "1 N at 2.49 Å and 1 Rh at 3.21 Å (N–Ba–Rh 134°)", "Ba2": "1 N at 2.42 Å", "Ba3": "1 N at 2.52 Å and 1 Rh at 2.98 Å (N–Ba–Rh 90°)", "Rh": "6 Ba (4 at 2.98 and 2 at 3.21 Å) [octahedron, angles 80 to 100°]", "N": "4 Ba (1 at 2.42, 1 at 2.49 and 2 at 2.52 Å) [NBa₄ tetrahedron, angles 99 to 113°]"}, "shortest_distances_of_other_pairs_Å": {"Ba–Ba": 3.85}, "lowest_mixture_of_other_formulas": [{"formula": "Ba2N", "space_group": "R-3m", "share_of_atoms": 0.545, "formation_energy_eV_per_atom": -0.637, "structure_is_from": "the Materials Project"}, {"formula": "Ba4Rh", "space_group": "P3_121", "share_of_atoms": 0.455, "formation_energy_eV_per_atom": -0.175, "structure_is_by_analogy": true}], "energy_above_that_mixture_meV_per_atom": 75}, "notes_on_the_results": {"notes": ["DFT reaches this structure both by itself and after a learned potential has taken the relaxation's first steps. No distortion of lower symmetry was looked for, except any that an order of spins or orbitals brings, so the crystal may be unstable against one.", "The strongest bonds, judged by their lengths, form chains, and the shortest contact between those is Ba–Ba at 4.56 Å.", "A distortion to a lower symmetry shifts atoms by up to 0.05 Å, which is averaged out in the structure that is given.", "The Ba–Ba contact of 4.56 Å isn't counted as a bond, but is at most 5% longer than the bonds in Ba metal, so the crystal's bonding may well be three-dimensional after all."]}, "run_times": {"relaxation_and_ground_state": ["The learned potential PET-MAD, first guess at the structure, which DFT may not use (11 atoms): 16 s on 4 vCPUs (AMD EPYC).", "r²SCAN+rVV10 single point, 2 runs (11 atoms, 24 k-points, spin-polarised): 59 to 61 s each on 4 vCPUs (AMD EPYC).", "r²SCAN+rVV10 single point, 8 runs (11 atoms, 72 k-points, light settings): from 7 s to 70 s (spin-polarised) on 16 vCPUs (AMD EPYC), summing to 4.8 min.", "r²SCAN+rVV10 relaxation, 8 runs (11 atoms): from 19 s (192 k-points, 2 steps) to 2.1 min (90 k-points, spin-polarised, 7 steps) on 16 vCPUs (AMD EPYC), summing to 9.3 min.", "r²SCAN+rVV10 single point with band energies (11 atoms, 192 k-points, bands at 139 k-points, spin-polarised): 1.8 min on 16 vCPUs (AMD EPYC).", "Together these used 4.4 vCPU-hours."]}}